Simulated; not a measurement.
{"fragment": "C", "formula": "C", "covered_by": "CO*, 6 in the cell, or 6.6 a nm²", "face": "CoAl(110)", "about": "Part of a network of reactions for the thermal atomic layer deposition of CoAl on itself. The slab was cut from the crystal at rev-vdW-DF2's lattice (a = 2.839 Å), and is 6.2 Å thick, with its lowest 50% of atoms held and Al and Co outermost. It's the face that NiAl and RhAl have lowest in rev-vdW-DF2, and its surface energy is 5% above that of CoAl's own lowest, (210), at the middle of the film's range of chemical potentials. In rev-vdW-DF2's tests of this slab with Cl, CO and an adatom, a finer k-mesh than the energies' moved an energy of adsorption by up to 0.02 eV (0.8%), a wider cell (where the site was the same) by 0.006 eV (0.3%), and more held layers by 0.04 eV (1.9%), where the percentages are of those energies' mean size. The clean slab has no moment in rev-vdW-DF2, but r²SCAN+rVV10 has a magnetic state that is 41 meV an atom lower, which isn't used.", "method": "Plane-wave PAW DFT in our DFT code. rev-vdW-DF2 made the structures and vibrations, from starts that learned potentials proposed, and r²SCAN+rVV10, optB88-vdW and RPBE are single points on those structures. optB88-vdW is close kin to rev-vdW-DF2, so their agreement shows little. RPBE has no dispersion, so it binds large fragments too weakly, to the slab and to each other. A star marks what is adsorbed. Energies are electronic, with no zero-point energy unless they say so. PET-MAD ran with D3 dispersion. The slab is Al32Co32, with its lowest 32 atoms held, in a cell of 0.91 nm² by 22.5 Å, with a dipole correction. Its k-mesh is 2×2 shifted for structures and 3×3 shifted for energies, which are extrapolated from a Gaussian smearing of 0.2 eV. Each energy had a search for lower electronic states. rev-vdW-DF2's also tested for a magnet, and the other methods have spin only where it found one. In a bond or a structure the slab's atoms are marked (s) and the layer's (l), and z is from the slab's highest atom under the layer alone. Atoms count as bonded within 1.22 times the sum of their covalent radii plus 0.1 Å, and hollows of different stacking aren't told apart. Wavenumbers are with the slab held still, so by the reduced mass the stretch of a bond to one of its atoms is too low, by up to about half where that atom is much the lighter. The layer is held still too, so the stretch of a heavy atom's bond to one of its light atoms can be several times too low. The layer's copies are spectators, and whatever the equation names is added to them. Every structure has that same count, which stay whole on the slab but are arranged anew, and its energy is taken against the layer alone, as its own search arranged it, which needn't be the lowest way. What is added can squeeze the spectators into the rest of a small cell, which can cost more than on a wide face at this coverage. Only a metal atom that is added, bare or in a complex, may bond to spectators, and not if one of its ligands is their like. Any other bond to one counts as another species, and so as another step. Whether such a layer would form, or last at a process's temperature, isn't tested here.", "the_layer_alone_in_rev-vdW-DF2": {"copies_by_their_bonds": {"C to 1 Co": 6}}, "known_errors": ["Against 9 binding energies of H, O and small molecules on Ru, Rh and Ir, derived from measurements, the mean absolute error was 0.33 eV (29% of the mean size) in rev-vdW-DF2, 0.49 (43%) in r²SCAN+rVV10, 0.33 (29%) in optB88-vdW and 0.29 (25%) in RPBE. In rev-vdW-DF2, all of them were too strong. RPBE's error is mostly that of NH₃ and two alkanes, which it binds too weakly or not at all. In rev-vdW-DF2, 7 differences between them of over 0.2 eV (0.61 on average) were 25% off, and 100% had the right sign. So rev-vdW-DF2 missed our pass mark (0.2 eV and 25%, with differences under 50% off and 85% right in sign). Trends between faces are barely tested. No measured case had a halogen, a precursor or a large ligand, or was on Mo or a compound.", "That check is of clean faces. Among spectators only two values were checked, water's binding among O on Ru and CO's barrier to burning among O on Rh (with 0.44 of a layer, against the measured 0.5), and the mean absolute error was 0.18 eV (20% of the mean size) in rev-vdW-DF2, 0.33 (37%) in r²SCAN+rVV10, 0.18 (21%) in optB88-vdW and 0.27 (30%) in RPBE. These are too few for a pass.", "A lower arrangement may exist. A fragment that is no step's reactant has seldom had such a start.", "Of 161 random states and tops on covered faces, a search twice as long from another seed found one lower by over 0.1 eV for 29 (18%), by 1.12 eV at most, and only a higher one for 25. It found one for 1 of the 2 that had none.", "In 14 random cases with no spin in the narrower cells, VASP's r²SCAN+rVV10 gave the saddles' heights over their two ends within 0.008 eV of this program's on average (1.0% of their mean size), and 0.04 eV at worst."], "search": "The learned potential PET-MAD relaxed 72 starts, and then 32 changes to the lowest. One more had DFT's state on the clean face, held while the spectators settled. Some were set aside, as it bonded to a spectator (5 starts); a spectator broke up (3 starts); a spectator rose out of contact with the slab (1 start). Another learned potential relaxed the lowest again. DFT relaxed 3 of the proposed structures.", "reaction": "CH4(g) → C* + 2 H2(g)", "its_energy_eV": {"covered": {"rev-vdW-DF2": 2.0, "r²SCAN+rVV10": 1.98, "optB88-vdW": 2.06, "RPBE": 2.63, "range": "0.65 eV, 30% of their mean size (0.08 eV without RPBE)", "signs": "agree"}, "clean": {"rev-vdW-DF2": 1.47, "r²SCAN+rVV10": 1.5, "optB88-vdW": 1.51, "RPBE": 1.95}}, "rise_from_the_clean_face_eV": {"rev-vdW-DF2": 0.52, "r²SCAN+rVV10": 0.48, "optB88-vdW": 0.54, "RPBE": 0.68, "range": "0.20 eV, 36% of their mean size (0.06 eV without RPBE)", "signs": "agree"}, "in_rev-vdW-DF2": {"bonded": "C to 3 Al and 2 Co", "bonded_on_the_clean_face": "C to 3 Al and 2 Co", "bonds_to_the_slab_Å": {"C1–Co(s)": [1.74, 1.74], "C1–Al(s)": [2.05, 2.05, 2.46]}, "bader_charge_e": -1.6, "work_function_eV": {"the_layer_alone": 5.87, "with_it": 5.86}, "wavenumbers_cm-1": "400 589 866", "to_the_nearest_spectators_Å": ["C1–C(l) 4.23", "C1–C(l) 4.24", "C1–C(l) 4.37"], "structure_Å": "C1 0.00 0.00 0.45; Al(s) 0.00 0.00 -2.01; Al(s) 1.64 -1.15 -0.02; Al(s) -1.64 1.15 -0.02; Co(s) -0.95 -1.36 -0.07; Co(s) 0.95 1.36 -0.07; C(l) 2.34 3.30 1.69; C(l) -2.34 -3.31 1.69; C(l) -2.40 3.43 1.73"}, "run_times": ["a search for a fragment's layers with the learned potential PET-MAD (92 atoms): 2,304 s on 16 vCPUs (AMD EPYC).", "anneals by molecular dynamics, and relaxations with a learned potential, and not DFT (76 atoms): 90 s on one shared H100.", "relaxations with a learned potential, and not DFT, 2 runs (76 to 77 atoms): 1 to 2 s each on one shared H100.", "rev-vdW-DF2 relaxation of a slab in our DFT code, 8 runs (76 to 77 atoms): 49 to 394 s each on 16 vCPUs (AMD EPYC, Intel Xeon).", "rev-vdW-DF2 single point on a slab in our DFT code, with a search for lower electronic states, 3 runs (76 to 77 atoms): 33 to 450 s each on 16 vCPUs (AMD EPYC, Intel Xeon).", "a search for a fragment's poses with the learned potential PET-MAD (65 atoms): 69 s on 16 vCPUs (AMD EPYC).", "a search for a fragment's poses among spectators with the learned potential PET-MAD (77 atoms): 231 s on 16 vCPUs (Intel Xeon).", "a search for spectators' places around a held fragment with the learned potential PET-MAD (77 atoms): 111 s on 16 vCPUs (AMD EPYC).", "r²SCAN+rVV10 single point on a slab in our DFT code, with a search for lower electronic states, 2 runs (76 to 77 atoms): 84 to 97 s each on 16 vCPUs (AMD EPYC).", "optB88-vdW single point on a slab in our DFT code, with a search for lower electronic states, 2 runs (76 to 77 atoms): 46 to 80 s each on 16 vCPUs (AMD EPYC, Intel Xeon).", "RPBE single point on a slab in our DFT code, with a search for lower electronic states, 2 runs (76 to 77 atoms): 17 to 30 s each on 16 vCPUs (AMD EPYC, Intel Xeon).", "rev-vdW-DF2 force constants of an adsorbate by finite differences in our DFT code (77 atoms): 73 s on 16 vCPUs (AMD EPYC)."]}